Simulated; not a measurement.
{"formula": "RbAuPSe2S", "space_group": "C2/m", "property": "spin–orbit splittings at the band edges", "method": {"name": "r²SCAN with spin–orbit coupling", "program": "dft", "known_error": "In our tests on 11 semiconductors with no atom heavier than tellurium, r²SCAN's split-off energies were typically 5% under the measured ones (in Carrier and Wei, arXiv:cond-mat/0403409), while its gaps are usually too narrow, and its spin splittings have had only one test against measurement (Sakano et al., arXiv:1205.3005)."}, "notes": ["The bands, and so the gap, were made self-consistent with spin–orbit coupling, with no atom moved.", "The crystal has an inversion, which with time reversal keeps every level twofold, so no band's spins are split.", "Coordinates of k are in the reciprocal axes of the conventional cell.", "The remaining notes are on the crystal's structure and ground state.", "The gap in r²SCAN+rVV10 is typically 20 to 30% too narrow, by our tests."], "values": {"r²SCAN_gap_without_the_coupling_eV": 1.4, "r²SCAN_gap_with_the_coupling_eV": 1.37, "valence_top_at": "near k = (0.37, 0, −0.23)", "conduction_bottom_at": "near k = (0.33, 0, −0.5)", "valence_spin_splitting_meV": 0, "valence_spin_splitting_coefficient_α_eV_Å": 0, "conduction_spin_splitting_meV": 0, "conduction_spin_splitting_coefficient_α_eV_Å": 0}, "structure": {"cell": {"a": 12.181, "b": 7.193, "c": 8.1, "beta": 114.34}, "sites": [["Rb", "4i", 0.2019, 0, 0.7566], ["Au", "4g", 0, 0.2364, 0], ["P", "4i", 0.476, 0, 0.3495], ["Se", "8j", 0.0737, 0.2451, 0.3261], ["S", "4i", 0.2988, 0, 0.2124]], "relaxed_in": "r²SCAN+rVV10", "starting_structure": "a calculated one from the Open Quantum Materials Database"}, "ground_state": {"method": "r²SCAN+rVV10", "program": "dft", "energy_above_hull_meV_per_atom": 1, "magnetic_order": "none"}, "notes_on_the_results": {"notes": ["Without the coupling, neither edge is a threefold level that lies clear of the other bands, so no split-off energy is given."]}, "run_times": {"this_property": ["r²SCAN single point, 2 runs (12 atoms): 11 s (30 k-points) and 17 s (135 k-points) on 4 vCPUs.", "r²SCAN single point with band energies (12 atoms, 30 k-points, bands at 70 k-points): 11 s on 16 vCPUs (AMD EPYC).", "r²SCAN single point with band energies, 2 runs (12 atoms, 30 k-points): 27 s (bands at 30 k-points) and 31 s (bands at 45 k-points) on 4 vCPUs (Intel Xeon).", "r²SCAN+SOC single point with band energies (12 atoms, 30 k-points, with a search for the band edges over many further k-points): 23 s on 16 vCPUs (AMD EPYC).", "Together these used 15 vCPU-minutes."]}}